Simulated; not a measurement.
{"formula": "KTaBr6", "space_group": "F-43m", "property": "relaxed structure and formation energy", "method": {"name": "r²SCAN+rVV10", "program": "dft"}, "notes": ["The values with spin–orbit coupling rest on a further run, with no atom moved. All the others leave it out.", "The hull is built from a list of measured and predicted phases of these elements, in the same method. Most of those were relaxed by a learned potential and then loosely by DFT, which in a few left the potential's cell as it was.", "In our tests the cohesive energies of 22 transition metals missed by 0.4 eV per atom on average, and a compound carries its elements' errors in proportion.", "The formation energy is relative to bcc K, bcc Ta and solid Br₂.", "The gap of a halide in r²SCAN+rVV10 is typically 25 to 35% too narrow, by our tests.", "With spin–orbit coupling a gap in r²SCAN+rVV10 is usually too narrow, so it needn't be nearer the real one than the gap without."], "values": {"formation_energy_eV_per_atom": -1.278, "energy_above_hull_meV_per_atom": 26, "cohesive_energy_eV_per_atom": 3.55, "band_gap_eV": 2.02, "gap_is_direct": false, "least_direct_gap_eV": 2.03, "density_g_per_cm3": 4.2, "volume_Å3_per_atom": 34.6, "magnetic_order": "none", "formation_energy_with_spin_orbit_eV_per_atom": -1.276, "band_gap_with_spin_orbit_eV": 1.84, "least_direct_gap_with_spin_orbit_eV": 1.84, "dimensions_of_bonding": 3, "is_polar": false, "nearest_neighbours_Å": {"Ta–Br": 2.52, "K–Br": 3.66}, "neighbours": {"K": "12 Br at 3.66 Å [KBr₁₂ cuboctahedron]", "Ta": "6 Br at 2.52 Å [TaBr₆ octahedron]", "Br": "1 Ta at 2.52 Å and 2 K at 3.66 Å"}, "lowest_mixture_of_other_formulas": [{"formula": "KTa2Br11", "space_group": "P-1", "share_of_atoms": 0.875, "formation_energy_eV_per_atom": -1.196, "structure_is_by_analogy": true}, {"formula": "KBr", "space_group": "Fm-3m", "share_of_atoms": 0.125, "formation_energy_eV_per_atom": -1.979, "structure_is_from": "the Materials Project"}], "energy_above_that_mixture_meV_per_atom": 16}, "structure": {"cell": {"a": 10.346}, "sites": [["K", "4a", 0, 0, 0], ["Ta", "4c", 0.25, 0.25, 0.25], ["Br", "24g", 0.0068, 0.25, 0.25]], "relaxed_in": "r²SCAN+rVV10", "before_relaxation": {"source": "a calculated one, made by putting other elements into a structure from the Materials Project or the Crystallography Open Database and relaxing it with the learned potential PET-OMat", "space_group": "R3m", "cell": {"a": 7.682, "c": 18.771}, "sites": [["K", "3a", 0, 0, 0], ["Ta", "3a", 0, 0, 0.241], ["Br", "9b", 0.1558, 0.8442, 0.3188], ["Br", "9b", 0.1777, 0.8223, 0.8296]]}}, "notes_on_the_results": {"notes": ["DFT reaches this structure both by itself and after a learned potential has taken the relaxation's first steps. No distortion of lower symmetry was looked for, except any that an order of spins or orbitals brings, so the crystal may be unstable against one.", "The crystal's relaxation began in space group R3m with 8 atoms in the primitive cell, and ended within 0.03 Å of the higher symmetry of space group F-43m.", "The crystal lies 26 meV per atom above another structure of this formula, one built by analogy with a form of KTaCl₆, in space group C2/c. That structure has a formation energy of −1.304 eV per atom and 32.1 Å³ per atom, and is listed with 16 atoms in its primitive cell. On its own mesh of k-points, that structure's gap is 2.2 eV in r²SCAN+rVV10.", "No moments survive from a start with parallel spins.", "The band gap is indirect, from Γ to X. The least direct gap lies at X."], "on_the_method": {"known_error": "On compounds with a large volume per atom in our tests, it missed measured formation enthalpies by 0.06 eV per atom and volumes by 1.7% on average. Its competing phases and elements may have used any of our builds. Put on one zero, their energies agreed within 0.13 meV per atom in nine of ten, but about one magnetic run in fifty ended in another state."}}, "run_times": {"relaxation_and_ground_state": ["r²SCAN+rVV10 single point, 3 runs (8 atoms, 3×3×3 k-mesh): from 6 s to 12 s (spin-polarised) on 4 vCPUs (AMD EPYC), summing to 29 s.", "r²SCAN+rVV10 relaxation, 2 runs (8 atoms, 3×3×3 k-mesh): 7 s (6 steps) and 16 s (7 steps) on 4 vCPUs (AMD EPYC).", "r²SCAN+rVV10 relaxation (8 atoms, 5×5×5 k-mesh, 6 steps): 8 s on 16 vCPUs (AMD EPYC).", "r²SCAN+rVV10 single point with band energies, 2 runs (8 atoms, 50 k-points): 9 s (bands at 19 k-points) and 10 s (bands at 33 k-points) on 4 vCPUs (AMD EPYC).", "r²SCAN+rVV10+SOC single point with band energies, 2 runs (8 atoms, 3×3×3 k-mesh): 7 s (bands at 6 k-points) and 7 s (with a search for the band edges over many further k-points) on 16 vCPUs (AMD EPYC).", "Together these used 11 vCPU-minutes."]}}